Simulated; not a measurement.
{"formula": "TiAsSe", "space_group": "Immm", "property": "plasma frequency and Fermi velocity", "method": {"name": "r²SCAN", "program": "The DFT code and BoltzTraP2 26.3.1", "known_error": "In our tests on 28 metals, its plasma frequencies missed the measured ones by 13% in the median and were mostly too high, most of all in the magnets Fe and FeSn, at 1.7 and 2.6 times the measured."}, "notes": ["BoltzTraP2 interpolated the bands from 6431 irreducible k-points. The sums over the Fermi surface are at 300 K, without spin–orbit coupling. The plasma frequency is Drude's, unscreened. All electrons are taken to have one mean free path λ, which isn't calculated. Correlations that make electrons heavier are left out."], "caution": "Some of these results are doubtful; see the notes after them.", "values": {"plasma_frequency_eV": 1.44, "rms_fermi_velocity_1e5_m_per_s": 3.05, "resistivity_times_mean_free_path_1e-16_ohm_m2": 84.8, "lowest_plasma_frequency_eV": 0.76, "highest_plasma_frequency_eV": 2.06, "resistivity_times_mean_free_path_along_best_axis_1e-16_ohm_m2": 45.0, "resistivity_times_mean_free_path_along_worst_axis_1e-16_ohm_m2": 212}, "structure": {"cell": {"a": 3.492, "b": 5.086, "c": 12.191}, "sites": [["Ti", "4i", 0, 0, 0.3703], ["As", "4g", 0, 0.2432, 0], ["Se", "4j", 0.5, 0, 0.2116]], "relaxed_in": "r²SCAN", "starting_structure": "a calculated one from the Alexandria database"}, "ground_state": {"method": "r²SCAN", "program": "dft", "energy_above_hull_meV_per_atom": 20, "magnetic_order": "none"}, "notes_on_the_results": {"notes": ["The plasma frequency is 2.06 eV along a, 1.18 along c and 0.76 along b, with a root mean square of 1.44. On their own k-mesh, these sums have 0.15 states per eV and atom at the Fermi level.", "The resistivity times λ is 45.0 × 10⁻¹⁶ Ω m² along a, 119 along c and 212 along b, with a harmonic mean of 84.8.", "In this method it has few carriers, whose number rests on a slight overlap of the bands, so these figures are only rough."]}, "run_times": {"this_property": ["r²SCAN single point with band energies (6 atoms, 384 k-points, bands at 149 k-points): 14 s on 4 vCPUs (AMD EPYC).", "r²SCAN single point with band energies, 10 runs (6 atoms, 384 k-points): from 5 s (bands at 320 k-points) to 21 s (bands at 2,143 k-points) on 16 vCPUs (AMD EPYC), summing to 2.2 min.", "BoltzTraP2, band interpolation and Boltzmann transport, 4 runs (6 atoms, 5 bands): from 3 s (149 irreducible k-points) to 23 s (2,155 irreducible k-points) on 4 vCPUs (AMD EPYC), summing to 37 s.", "BoltzTraP2, band interpolation and Boltzmann transport (6 atoms, 5 bands, 6,431 irreducible k-points): 2.1 min on 32 vCPUs (Intel Xeon).", "Together these used 1.8 vCPU-hours."]}}